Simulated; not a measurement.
{"material": "amorphous Nb₀.₉Ga₀.₁O₂.₄ on 4H-SiC", "family": "amorphous insulators on GaN and silicon carbide", "design": {"channel": "4H-SiC", "host": "Nb", "guest": "Ga", "share": 0.1, "nitrogen": 0}, "what": "one periodic stack of amorphous Nb₀.₉Ga₀.₁O₂.₄ and 4H-SiC(0001), with two interfaces", "formula": "Ga3Nb25C120H24O79Si120", "method": "Quenched from the melt with the learned potential PET-MAD, and partly relaxed in r²SCAN with the channel's inner planes held. The barriers use this stack's line-up, HSE06 edges for the channel, and dielectric-dependent PBE0 edges for the vibrating glass. The channel is two mirrored halves, whose backs are capped with hydrogen and face each other across a gap.", "check_against_measurements": {"summary": "Barriers for holes were compared with 18 photoemission values from three groups, mostly of simple oxides on GaN. A change of insulator within one group's values was 0.63 eV off, against 1.03 eV for predicting no change, but among the metal oxides alone it was hardly better than predicting no change. Barriers for electrons failed the same check (1.6 eV off, no better than no change), and oxynitrides, the interface's own dipole and the other properties are unchecked.", "properties": {"barrier for holes": {"bar": "missed, with an error in a change of 0.63 eV, where 0.5 was allowed and predicting no change gives 1.03", "least_change_taken_as_resolved": "0.65 eV"}}, "failed": {"barrier for electrons": "an error in a change of 1.63 eV, against a bar of 0.50 and 1.60 for predicting no change"}}, "caveats": ["The hybrid's gaps of these glasses can miss those of real films by about 2 eV either way. Silica's is 9.9 eV against a measured 8.9 (Afanas'ev and Stesmans, 2000), and MgO's barriers on GaN are 2.3 eV for holes and 0.1 for electrons, against a measured 1.2 and 2.8 (Supardan and colleagues, 2019)."], "caution": "Some of these results are doubtful; see the notes after them.", "quench_ps": 13.8, "barriers_ev": {"electrons": -0.149, "holes": 2.421}, "r2scan_gap_at_one_k_point_ev": 2.154, "largest_force_left_ev_angstrom": 0.056, "structure_from_learned_potential": {"lattice_angstrom": [[9.228, 5.328, 0.0], [-9.228, 5.328, 0.0], [0.0, 0.0, 48.358]], "sites_fractional": [["Si", 0.9996, 0.5013, 0.5668], ["Si", 0.1703, 0.836, 0.5668], ["Si", 0.9976, 0.0006, 0.5673], ["Si", 0.167, 0.3343, 0.5662], ["Si", 0.3337, 0.6704, 0.5669], ["Si", 0.3377, 0.1704, 0.5666], ["Si", 0.5004, 0.5065, 0.567], ["Si", 0.6677, 0.8364, 0.5666], ["Si", 0.4999, 0.0043, 0.5672], ["Si", 0.6678, 0.3369, 0.5664], ["Si", 0.8336, 0.6675, 0.565], ["Si", 0.8349, 0.1745, 0.5685], ["C", 0.1668, 0.668, 0.5539], ["C", 0.3342, 0.0027, 0.5533], ["C", 0.1667, 0.1663, 0.5546], ["C", 0.3326, 0.5026, 0.5538], ["C", 0.5011, 0.8368, 0.5541], ["C", 0.5019, 0.3394, 0.5539], ["C", 0.6678, 0.6699, 0.5531], ["C", 0.8337, 0.0049, 0.5546], ["C", 0.667, 0.1695, 0.5539], ["C", 0.8339, 0.5017, 0.5533], ["C", 0.0019, 0.8358, 0.554], ["C", 0.0017, 0.336, 0.5537], ["Si", 0.1667, 0.6667, 0.5148], ["Si", 0.3336, 0.0004, 0.5147], ["Si", 0.1664, 0.1661, 0.515], ["Si", 0.333, 0.5005, 0.5148], ["Si", 0.5003, 0.8342, 0.5149], ["Si", 0.5005, 0.3345, 0.5148], ["Si", 0.6666, 0.667, 0.5144], ["Si", 0.8332, 0.0012, 0.5152], ["Si", 0.6666, 0.1668, 0.515], ["Si", 0.8332, 0.4999, 0.5144], ["Si", 0.0006, 0.8341, 0.5148], ["Si", 0.0001, 0.3336, 0.5148], ["C", 0.1667, 0.5, 0.5017], ["C", 0.3333, 0.8333, 0.5017], ["C", 0.1667, 1.0, 0.5017], ["C", 0.3333, 0.3333, 0.5017], ["C", 0.5, 0.6667, 0.5017], ["C", 0.5, 0.1667, 0.5017], ["C", 0.6667, 0.5, 0.5017], ["C", 0.8333, 0.8333, 0.5017], ["C", 0.6667, 1.0, 0.5017], ["C", 0.8333, 0.3333, 0.5017], ["C", 0.0, 0.6667, 0.5017], ["C", 0.0, 0.1667, 0.5017], ["Si", 0.1667, 0.5, 0.4626], ["Si", 0.3333, 0.8333, 0.4626], ["Si", 0.1667, 1.0, 0.4626], ["Si", 0.3333, 0.3333, 0.4626], ["Si", 0.5, 0.6667, 0.4626], ["Si", 0.5, 0.1667, 0.4626], ["Si", 0.6667, 0.5, 0.4626], ["Si", 0.8333, 0.8333, 0.4626], ["Si", 0.6667, 1.0, 0.4626], ["Si", 0.8333, 0.3333, 0.4626], ["Si", 0.0, 0.6667, 0.4626], ["Si", 0.0, 0.1667, 0.4626], ["C", 0.1667, 0.6667, 0.4495], ["C", 0.3333, 0.0, 0.4495], ["C", 0.1667, 0.1667, 0.4495], ["C", 0.3333, 0.5, 0.4495], ["C", 0.5, 0.8333, 0.4495], ["C", 0.5, 0.3333, 0.4495], ["C", 0.6667, 0.6667, 0.4495], ["C", 0.8333, 0.0, 0.4495], ["C", 0.6667, 0.1667, 0.4495], ["C", 0.8333, 0.5, 0.4495], ["C", 0.0, 0.8333, 0.4495], ["C", 0.0, 0.3333, 0.4495], ["Si", 0.1667, 0.6667, 0.4105], ["Si", 0.3333, 0.0, 0.4105], ["Si", 0.1667, 0.1667, 0.4105], ["Si", 0.3333, 0.5, 0.4105], ["Si", 0.5, 0.8333, 0.4105], ["Si", 0.5, 0.3333, 0.4105], ["Si", 0.6667, 0.6667, 0.4105], ["Si", 0.8333, 0.0, 0.4105], ["Si", 0.6667, 0.1667, 0.4105], ["Si", 0.8333, 0.5, 0.4105], ["Si", 0.0, 0.8333, 0.4105], ["Si", 0.0, 0.3333, 0.4105], ["C", 1.0, 0.5, 0.3976], ["C", 0.1667, 0.8333, 0.3976], ["C", 0.0, 0.0, 0.3976], ["C", 0.1667, 0.3333, 0.3976], ["C", 0.3333, 0.6667, 0.3976], ["C", 0.3333, 0.1667, 0.3976], ["C", 0.5, 0.5, 0.3976], ["C", 0.6667, 0.8333, 0.3976], ["C", 0.5, 1.0, 0.3976], ["C", 0.6667, 0.3333, 0.3976], ["C", 0.8333, 0.6667, 0.3976], ["C", 0.8333, 0.1667, 0.3976], ["Si", 1.0, 0.5, 0.3584], ["Si", 0.1667, 0.8333, 0.3584], ["Si", 0.0, 0.0, 0.3584], ["Si", 0.1667, 0.3333, 0.3584], ["Si", 0.3333, 0.6667, 0.3584], ["Si", 0.3333, 0.1667, 0.3584], ["Si", 0.5, 0.5, 0.3584], ["Si", 0.6667, 0.8333, 0.3584], ["Si", 0.5, 1.0, 0.3584], ["Si", 0.6667, 0.3333, 0.3584], ["Si", 0.8333, 0.6667, 0.3584], ["Si", 0.8333, 0.1667, 0.3584], ["C", 0.1667, 0.6667, 0.3454], ["C", 0.3333, 0.0, 0.3454], ["C", 0.1667, 0.1667, 0.3454], ["C", 0.3333, 0.5, 0.3454], ["C", 0.5, 0.8333, 0.3454], ["C", 0.5, 0.3333, 0.3454], ["C", 0.6667, 0.6667, 0.3454], ["C", 0.8333, 0.0, 0.3454], ["C", 0.6667, 0.1667, 0.3454], ["C", 0.8333, 0.5, 0.3454], ["C", 0.0, 0.8333, 0.3454], ["C", 0.0, 0.3333, 0.3454], ["H", 0.1667, 0.6667, 0.3233], ["H", 0.3333, 0.0, 0.3233], ["H", 0.1667, 0.1667, 0.3233], ["H", 0.3333, 0.5, 0.3233], ["H", 0.5, 0.8333, 0.3233], ["H", 0.5, 0.3333, 0.3233], ["H", 0.6667, 0.6667, 0.3233], ["H", 0.8333, 0.0, 0.3233], ["H", 0.6667, 0.1667, 0.3233], ["H", 0.8333, 0.5, 0.3233], ["H", 0.0, 0.8333, 0.3233], ["H", 0.0, 0.3333, 0.3233], ["Si", 0.0016, 0.5026, 0.0003], ["Si", 0.1641, 0.8324, 0.0008], ["Si", 0.0008, 0.9984, 0.9998], ["Si", 0.1647, 0.3354, 0.0012], ["Si", 0.3312, 0.67, 0.0007], ["Si", 0.3318, 0.1676, 0.0001], ["Si", 0.496, 0.4998, 0.9996], ["Si", 0.6636, 0.8313, 0.9999], ["Si", 0.5037, 0.0035, 0.9994], ["Si", 0.6674, 0.3319, 0.999], ["Si", 0.8357, 0.6703, 0.9994], ["Si", 0.83, 0.1664, 0.9995], ["C", 0.1659, 0.6681, 0.0142], ["C", 0.3338, 0.0013, 0.0119], ["C", 0.1658, 0.1674, 0.0131], ["C", 0.3325, 0.5025, 0.0133], ["C", 0.5001, 0.8353, 0.0128], ["C", 0.5003, 0.3342, 0.012], ["C", 0.6649, 0.665, 0.0121], ["C", 0.8325, 0.9991, 0.0119], ["C", 0.6665, 0.1681, 0.0137], ["C", 0.8323, 0.5007, 0.0119], ["C", 0.9997, 0.834, 0.014], ["C", 0.9976, 0.333, 0.0128], ["Si", 0.1664, 0.6668, 0.0525], ["Si", 0.3336, 0.0004, 0.0517], ["Si", 0.1664, 0.1664, 0.0521], ["Si", 0.3334, 0.5007, 0.0522], ["Si", 0.5002, 0.834, 0.0519], ["Si", 0.5003, 0.3335, 0.0517], ["Si", 0.6663, 0.6662, 0.0517], ["Si", 0.8331, 0.9998, 0.0516], ["Si", 0.6667, 0.1671, 0.0521], ["Si", 0.833, 0.5001, 0.0515], ["Si", 0.9998, 0.8332, 0.0523], ["Si", 0.9993, 0.3332, 0.0519], ["C", 0.1667, 0.5, 0.065], ["C", 0.3333, 0.8333, 0.065], ["C", 0.1667, 1.0, 0.065], ["C", 0.3333, 0.3333, 0.065], ["C", 0.5, 0.6667, 0.065], ["C", 0.5, 0.1667, 0.065], ["C", 0.6667, 0.5, 0.065], ["C", 0.8333, 0.8333, 0.065], ["C", 0.6667, 1.0, 0.065], ["C", 0.8333, 0.3333, 0.065], ["C", 0.0, 0.6667, 0.065], ["C", 0.0, 0.1667, 0.065], ["Si", 0.1667, 0.5, 0.1041], ["Si", 0.3333, 0.8333, 0.1041], ["Si", 0.1667, 1.0, 0.1041], ["Si", 0.3333, 0.3333, 0.1041], ["Si", 0.5, 0.6667, 0.1041], ["Si", 0.5, 0.1667, 0.1041], ["Si", 0.6667, 0.5, 0.1041], ["Si", 0.8333, 0.8333, 0.1041], ["Si", 0.6667, 1.0, 0.1041], ["Si", 0.8333, 0.3333, 0.1041], ["Si", 0.0, 0.6667, 0.1041], ["Si", 0.0, 0.1667, 0.1041], ["C", 0.1667, 0.6667, 0.1172], ["C", 0.3333, 0.0, 0.1172], ["C", 0.1667, 0.1667, 0.1172], ["C", 0.3333, 0.5, 0.1172], ["C", 0.5, 0.8333, 0.1172], ["C", 0.5, 0.3333, 0.1172], ["C", 0.6667, 0.6667, 0.1172], ["C", 0.8333, 0.0, 0.1172], ["C", 0.6667, 0.1667, 0.1172], ["C", 0.8333, 0.5, 0.1172], ["C", 0.0, 0.8333, 0.1172], ["C", 0.0, 0.3333, 0.1172], ["Si", 0.1667, 0.6667, 0.1562], ["Si", 0.3333, 0.0, 0.1562], ["Si", 0.1667, 0.1667, 0.1562], ["Si", 0.3333, 0.5, 0.1562], ["Si", 0.5, 0.8333, 0.1562], ["Si", 0.5, 0.3333, 0.1562], ["Si", 0.6667, 0.6667, 0.1562], ["Si", 0.8333, 0.0, 0.1562], ["Si", 0.6667, 0.1667, 0.1562], ["Si", 0.8333, 0.5, 0.1562], ["Si", 0.0, 0.8333, 0.1562], ["Si", 0.0, 0.3333, 0.1562], ["C", 1.0, 0.5, 0.1691], ["C", 0.1667, 0.8333, 0.1691], ["C", 0.0, 0.0, 0.1691], ["C", 0.1667, 0.3333, 0.1691], ["C", 0.3333, 0.6667, 0.1691], ["C", 0.3333, 0.1667, 0.1691], ["C", 0.5, 0.5, 0.1691], ["C", 0.6667, 0.8333, 0.1691], ["C", 0.5, 1.0, 0.1691], ["C", 0.6667, 0.3333, 0.1691], ["C", 0.8333, 0.6667, 0.1691], ["C", 0.8333, 0.1667, 0.1691], ["Si", 1.0, 0.5, 0.2083], ["Si", 0.1667, 0.8333, 0.2083], ["Si", 0.0, 0.0, 0.2083], ["Si", 0.1667, 0.3333, 0.2083], ["Si", 0.3333, 0.6667, 0.2083], ["Si", 0.3333, 0.1667, 0.2083], ["Si", 0.5, 0.5, 0.2083], ["Si", 0.6667, 0.8333, 0.2083], ["Si", 0.5, 1.0, 0.2083], ["Si", 0.6667, 0.3333, 0.2083], ["Si", 0.8333, 0.6667, 0.2083], ["Si", 0.8333, 0.1667, 0.2083], ["C", 0.1667, 0.6667, 0.2213], ["C", 0.3333, 0.0, 0.2213], ["C", 0.1667, 0.1667, 0.2213], ["C", 0.3333, 0.5, 0.2213], ["C", 0.5, 0.8333, 0.2213], ["C", 0.5, 0.3333, 0.2213], ["C", 0.6667, 0.6667, 0.2213], ["C", 0.8333, 0.0, 0.2213], ["C", 0.6667, 0.1667, 0.2213], ["C", 0.8333, 0.5, 0.2213], ["C", 0.0, 0.8333, 0.2213], ["C", 0.0, 0.3333, 0.2213], ["H", 0.1667, 0.6667, 0.2434], ["H", 0.3333, 0.0, 0.2434], ["H", 0.1667, 0.1667, 0.2434], ["H", 0.3333, 0.5, 0.2434], ["H", 0.5, 0.8333, 0.2434], ["H", 0.5, 0.3333, 0.2434], ["H", 0.6667, 0.6667, 0.2434], ["H", 0.8333, 0.0, 0.2434], ["H", 0.6667, 0.1667, 0.2434], ["H", 0.8333, 0.5, 0.2434], ["H", 0.0, 0.8333, 0.2434], ["H", 0.0, 0.3333, 0.2434], ["O", 0.1911, 0.208, 0.6594], ["Nb", 0.8574, 0.3599, 0.6292], ["Nb", 0.1667, 0.6604, 0.9422], ["Nb", 0.0372, 0.8396, 0.7386], ["O", 0.486, 0.2928, 0.8108], ["Nb", 0.0884, 0.664, 0.8498], ["O", 0.1746, 0.3402, 0.9672], ["O", 0.6798, 1.0, 0.9203], ["O", 0.5069, 0.2014, 0.7003], ["O", 0.1719, 0.8246, 0.8715], ["O", 0.5417, 0.0505, 0.747], ["O", 0.6782, 0.2159, 0.6442], ["O", 0.3912, 0.39, 0.7062], ["O", 0.9685, 0.8209, 0.651], ["O", 0.2274, 0.9006, 0.7466], ["O", 0.461, 0.9488, 0.8718], ["O", 0.1706, 0.3264, 0.6003], ["O", 0.4976, 0.5309, 0.6003], ["O", 0.516, 0.7153, 0.9015], ["Nb", 0.376, 0.379, 0.8169], ["O", 0.8393, 0.1215, 0.8386], ["O", 0.0981, 0.2993, 0.8669], ["O", 0.1564, 0.2634, 0.9154], ["O", 0.0267, 0.4504, 0.8249], ["Nb", 0.315, 0.3264, 0.9452], ["O", 0.9762, 0.9812, 0.6014], ["Nb", 0.5049, 0.1874, 0.6265], ["Nb", 0.388, 0.0124, 0.7199], ["O", 0.1703, 0.5167, 0.9191], ["O", 0.5987, 0.809, 0.8421], ["O", 0.0209, 0.5181, 0.9669], ["O", 0.1703, 0.9768, 0.9197], ["Nb", 0.8508, 0.8142, 0.6238], ["O", 0.8807, 0.5086, 0.6529], ["O", 0.8341, 0.6724, 0.5995], ["O", 0.4037, 0.2384, 0.7589], ["Nb", 0.9944, 0.8376, 0.9397], ["Nb", 0.0071, 0.2739, 0.8237], ["O", 0.6481, 0.8139, 0.9659], ["O", 0.3957, 0.4432, 0.8538], ["O", 0.1732, 0.7207, 0.6542], ["Nb", 0.7163, 0.12, 0.7647], ["O", 0.8511, 0.6928, 0.966], ["Nb", 0.46, 0.7794, 0.8679], ["Nb", 0.2806, 0.2972, 0.8825], ["O", 0.1851, 0.3155, 0.7471], ["O", 0.6763, 0.7213, 0.6464], ["Nb", 0.0223, 0.3672, 0.8981], ["O", 0.8385, 0.8383, 0.918], ["Nb", 0.3241, 0.9793, 0.899], ["O", 0.6668, 0.3141, 0.9648], ["O", 0.3846, 0.883, 0.699], ["O", 0.8405, 0.1371, 0.7368], ["Nb", 0.622, 0.3937, 0.7791], ["Nb", 0.911, 0.7226, 0.8099], ["Nb", 0.312, 0.8369, 0.6299], ["O", 0.9489, 0.2094, 0.7864], ["Nb", 0.6663, 0.1687, 0.9407], ["O", 0.364, 0.018, 0.6464], ["Nb", 0.664, 0.83, 0.9274], ["O", 0.2941, 0.1406, 0.8747], ["O", 0.4693, 0.4838, 0.9654], ["O", 0.3437, 0.6849, 0.6009], ["O", 0.4134, 0.4864, 0.7845], ["O", 0.0094, 0.3411, 0.6488], ["O", 0.8962, 0.6393, 0.8458], ["O", 0.0105, 0.9869, 0.9662], ["O", 0.9888, 0.7308, 0.7057], ["O", 0.2799, 0.6558, 0.8537], ["O", 0.9844, 0.4944, 0.6002], ["Ga", 0.7495, 0.9423, 0.8214], ["O", 0.8423, 0.2009, 0.6014], ["O", 0.5033, 0.1266, 0.9161], ["O", 0.0031, 0.9923, 0.7443], ["O", 0.4743, 0.3079, 0.6502], ["O", 0.6708, 0.8249, 0.6006], ["O", 0.4882, 0.0096, 0.601], ["O", 0.8769, 0.8742, 0.8151], ["O", 0.1532, 0.8219, 0.967], ["O", 0.0188, 0.6873, 0.9242], ["O", 0.5231, 0.0195, 0.9658], ["O", 0.843, 0.2771, 0.9154], ["O", 0.3622, 0.1823, 0.5998], ["Nb", 0.5019, 0.6721, 0.6279], ["Nb", 0.3834, 0.3847, 0.7461], ["O", 0.3416, 0.516, 0.6481], ["O", 0.725, 0.5506, 0.802], ["O", 0.9408, 0.7236, 0.7688], ["O", 0.1056, 0.7557, 0.8143], ["Nb", 0.1772, 0.3427, 0.6389], ["Ga", 0.008, 0.1601, 0.7531], ["Ga", 0.9991, 0.6846, 0.6697], ["O", 0.6773, 0.9736, 0.7895], ["O", 0.3122, 0.8252, 0.9191], ["O", 0.6084, 0.4932, 0.7491], ["O", 0.6715, 0.3358, 0.6005], ["Nb", 0.3641, 0.2313, 0.6845], ["O", 0.3196, 0.6783, 0.9671], ["O", 0.4239, 0.3829, 0.9108], ["O", 0.7348, 0.3072, 0.7747], ["O", 0.1837, 0.8336, 0.6004], ["O", 0.3285, 0.1842, 0.9654], ["O", 0.236, 0.0583, 0.7027], ["O", 0.9988, 0.4925, 0.8767], ["O", 0.1811, 0.2512, 0.8164], ["O", 0.4713, 0.8144, 0.6434], ["O", 0.8133, 0.1653, 0.9662]]}, "structure_after_r2scan": {"lattice_angstrom": [[9.228, 5.328, 0.0], [-9.228, 5.328, 0.0], [0.0, 0.0, 48.358]], "sites_fractional": [["Si", 0.9993, 0.4983, 0.5668], ["Si", 0.1693, 0.8335, 0.5664], ["Si", 0.997, 0.9979, 0.5672], ["Si", 0.167, 0.3318, 0.5662], ["Si", 0.3325, 0.6675, 0.5667], ["Si", 0.3376, 0.1685, 0.5665], ["Si", 0.4999, 0.504, 0.5665], ["Si", 0.667, 0.8336, 0.5667], ["Si", 0.4989, 0.0013, 0.5672], ["Si", 0.6681, 0.3353, 0.566], ["Si", 0.8331, 0.6655, 0.565], ["Si", 0.835, 0.1708, 0.5677], ["C", 0.1659, 0.6655, 0.5539], ["C", 0.3337, 0.0007, 0.5533], ["C", 0.1666, 0.1642, 0.5547], ["C", 0.332, 0.5005, 0.5538], ["C", 0.5005, 0.8345, 0.5543], ["C", 0.5019, 0.3376, 0.5538], ["C", 0.6675, 0.6679, 0.5531], ["C", 0.833, 0.0019, 0.5545], ["C", 0.6664, 0.1671, 0.554], ["C", 0.8341, 0.5001, 0.5534], ["C", 0.0013, 0.8337, 0.554], ["C", 0.0019, 0.3338, 0.5536], ["Si", 0.1664, 0.666, 0.5148], ["Si", 0.3335, 0.0001, 0.5146], ["Si", 0.1663, 0.1656, 0.515], ["Si", 0.3328, 0.5001, 0.5147], ["Si", 0.5002, 0.8338, 0.5149], ["Si", 0.5005, 0.3343, 0.5147], ["Si", 0.6665, 0.6667, 0.5144], ["Si", 0.8331, 0.0005, 0.5151], ["Si", 0.6664, 0.1662, 0.5149], ["Si", 0.8333, 0.4998, 0.5144], ["Si", 0.0005, 0.8337, 0.5147], ["Si", 0.0004, 0.3334, 0.5148], ["C", 0.1667, 0.5, 0.5017], ["C", 0.3333, 0.8333, 0.5017], ["C", 0.1667, 1.0, 0.5017], ["C", 0.3333, 0.3333, 0.5017], ["C", 0.5, 0.6667, 0.5017], ["C", 0.5, 0.1667, 0.5017], ["C", 0.6667, 0.5, 0.5017], ["C", 0.8333, 0.8333, 0.5017], ["C", 0.6667, 1.0, 0.5017], ["C", 0.8333, 0.3333, 0.5017], ["C", 0.0, 0.6667, 0.5017], ["C", 0.0, 0.1667, 0.5017], ["Si", 0.1667, 0.5, 0.4626], ["Si", 0.3333, 0.8333, 0.4626], ["Si", 0.1667, 1.0, 0.4626], ["Si", 0.3333, 0.3333, 0.4626], ["Si", 0.5, 0.6667, 0.4626], ["Si", 0.5, 0.1667, 0.4626], ["Si", 0.6667, 0.5, 0.4626], ["Si", 0.8333, 0.8333, 0.4626], ["Si", 0.6667, 1.0, 0.4626], ["Si", 0.8333, 0.3333, 0.4626], ["Si", 0.0, 0.6667, 0.4626], ["Si", 0.0, 0.1667, 0.4626], ["C", 0.1667, 0.6667, 0.4495], ["C", 0.3333, 0.0, 0.4495], ["C", 0.1667, 0.1667, 0.4495], ["C", 0.3333, 0.5, 0.4495], ["C", 0.5, 0.8333, 0.4495], ["C", 0.5, 0.3333, 0.4495], ["C", 0.6667, 0.6667, 0.4495], ["C", 0.8333, 0.0, 0.4495], ["C", 0.6667, 0.1667, 0.4495], ["C", 0.8333, 0.5, 0.4495], ["C", 0.0, 0.8333, 0.4495], ["C", 0.0, 0.3333, 0.4495], ["Si", 0.1667, 0.6667, 0.4105], ["Si", 0.3333, 0.0, 0.4105], ["Si", 0.1667, 0.1667, 0.4105], ["Si", 0.3333, 0.5, 0.4105], ["Si", 0.5, 0.8333, 0.4105], ["Si", 0.5, 0.3333, 0.4105], ["Si", 0.6667, 0.6667, 0.4105], ["Si", 0.8333, 0.0, 0.4105], ["Si", 0.6667, 0.1667, 0.4105], ["Si", 0.8333, 0.5, 0.4105], ["Si", 0.0, 0.8333, 0.4105], ["Si", 0.0, 0.3333, 0.4105], ["C", 1.0, 0.5, 0.3976], ["C", 0.1667, 0.8333, 0.3976], ["C", 0.0, 0.0, 0.3976], ["C", 0.1667, 0.3333, 0.3976], ["C", 0.3333, 0.6667, 0.3976], ["C", 0.3333, 0.1667, 0.3976], ["C", 0.5, 0.5, 0.3976], ["C", 0.6667, 0.8333, 0.3976], ["C", 0.5, 1.0, 0.3976], ["C", 0.6667, 0.3333, 0.3976], ["C", 0.8333, 0.6667, 0.3976], ["C", 0.8333, 0.1667, 0.3976], ["Si", 1.0, 0.5, 0.3584], ["Si", 0.1667, 0.8333, 0.3584], ["Si", 0.0, 0.0, 0.3584], ["Si", 0.1667, 0.3333, 0.3584], ["Si", 0.3333, 0.6667, 0.3584], ["Si", 0.3333, 0.1667, 0.3584], ["Si", 0.5, 0.5, 0.3584], ["Si", 0.6667, 0.8333, 0.3584], ["Si", 0.5, 1.0, 0.3584], ["Si", 0.6667, 0.3333, 0.3584], ["Si", 0.8333, 0.6667, 0.3584], ["Si", 0.8333, 0.1667, 0.3584], ["C", 0.1667, 0.6667, 0.3454], ["C", 0.3333, 0.0, 0.3454], ["C", 0.1667, 0.1667, 0.3454], ["C", 0.3333, 0.5, 0.3454], ["C", 0.5, 0.8333, 0.3454], ["C", 0.5, 0.3333, 0.3454], ["C", 0.6667, 0.6667, 0.3454], ["C", 0.8333, 0.0, 0.3454], ["C", 0.6667, 0.1667, 0.3454], ["C", 0.8333, 0.5, 0.3454], ["C", 0.0, 0.8333, 0.3454], ["C", 0.0, 0.3333, 0.3454], ["H", 0.1667, 0.6667, 0.3233], ["H", 0.3333, 0.0, 0.3233], ["H", 0.1667, 0.1667, 0.3233], ["H", 0.3333, 0.5, 0.3233], ["H", 0.5, 0.8333, 0.3233], ["H", 0.5, 0.3333, 0.3233], ["H", 0.6667, 0.6667, 0.3233], ["H", 0.8333, 0.0, 0.3233], ["H", 0.6667, 0.1667, 0.3233], ["H", 0.8333, 0.5, 0.3233], ["H", 0.0, 0.8333, 0.3233], ["H", 0.0, 0.3333, 0.3233], ["Si", 0.0008, 0.4999, 0.0007], ["Si", 0.1638, 0.83, 0.0008], ["Si", 0.0013, 0.9965, 0.9998], ["Si", 0.1649, 0.3329, 0.0012], ["Si", 0.3306, 0.6677, 0.0007], ["Si", 0.3317, 0.1658, 0.0003], ["Si", 0.4959, 0.4979, 0.9998], ["Si", 0.6633, 0.8291, 0.0], ["Si", 0.5035, 0.0012, 0.9996], ["Si", 0.6673, 0.33, 0.9991], ["Si", 0.8354, 0.6684, 0.9994], ["Si", 0.8302, 0.1643, 0.9998], ["C", 0.1655, 0.6661, 0.0143], ["C", 0.3336, 0.9993, 0.0118], ["C", 0.1656, 0.1655, 0.0132], ["C", 0.3323, 0.5007, 0.0132], ["C", 0.4997, 0.8332, 0.0128], ["C", 0.5005, 0.3325, 0.012], ["C", 0.6649, 0.6633, 0.0122], ["C", 0.8327, 0.9973, 0.0118], ["C", 0.6664, 0.1663, 0.0137], ["C", 0.832, 0.4989, 0.0119], ["C", 0.9998, 0.8321, 0.0139], ["C", 0.9977, 0.331, 0.0128], ["Si", 0.1663, 0.6665, 0.0525], ["Si", 0.3335, 1.0, 0.0517], ["Si", 0.1662, 0.166, 0.0521], ["Si", 0.3333, 0.5004, 0.0521], ["Si", 0.5, 0.8335, 0.0519], ["Si", 0.5004, 0.3332, 0.0517], ["Si", 0.6662, 0.6657, 0.0517], ["Si", 0.8332, 0.9993, 0.0515], ["Si", 0.6666, 0.1667, 0.0521], ["Si", 0.8329, 0.4997, 0.0516], ["Si", 0.9998, 0.8329, 0.0523], ["Si", 0.9993, 0.3327, 0.052], ["C", 0.1667, 0.5, 0.065], ["C", 0.3333, 0.8333, 0.065], ["C", 0.1667, 1.0, 0.065], ["C", 0.3333, 0.3333, 0.065], ["C", 0.5, 0.6667, 0.065], ["C", 0.5, 0.1667, 0.065], ["C", 0.6667, 0.5, 0.065], ["C", 0.8333, 0.8333, 0.065], ["C", 0.6667, 1.0, 0.065], ["C", 0.8333, 0.3333, 0.065], ["C", 0.0, 0.6667, 0.065], ["C", 0.0, 0.1667, 0.065], ["Si", 0.1667, 0.5, 0.1041], ["Si", 0.3333, 0.8333, 0.1041], ["Si", 0.1667, 1.0, 0.1041], ["Si", 0.3333, 0.3333, 0.1041], ["Si", 0.5, 0.6667, 0.1041], ["Si", 0.5, 0.1667, 0.1041], ["Si", 0.6667, 0.5, 0.1041], ["Si", 0.8333, 0.8333, 0.1041], ["Si", 0.6667, 1.0, 0.1041], ["Si", 0.8333, 0.3333, 0.1041], ["Si", 0.0, 0.6667, 0.1041], ["Si", 0.0, 0.1667, 0.1041], ["C", 0.1667, 0.6667, 0.1172], ["C", 0.3333, 0.0, 0.1172], ["C", 0.1667, 0.1667, 0.1172], ["C", 0.3333, 0.5, 0.1172], ["C", 0.5, 0.8333, 0.1172], ["C", 0.5, 0.3333, 0.1172], ["C", 0.6667, 0.6667, 0.1172], ["C", 0.8333, 0.0, 0.1172], ["C", 0.6667, 0.1667, 0.1172], ["C", 0.8333, 0.5, 0.1172], ["C", 0.0, 0.8333, 0.1172], ["C", 0.0, 0.3333, 0.1172], ["Si", 0.1667, 0.6667, 0.1562], ["Si", 0.3333, 0.0, 0.1562], ["Si", 0.1667, 0.1667, 0.1562], ["Si", 0.3333, 0.5, 0.1562], ["Si", 0.5, 0.8333, 0.1562], ["Si", 0.5, 0.3333, 0.1562], ["Si", 0.6667, 0.6667, 0.1562], ["Si", 0.8333, 0.0, 0.1562], ["Si", 0.6667, 0.1667, 0.1562], ["Si", 0.8333, 0.5, 0.1562], ["Si", 0.0, 0.8333, 0.1562], ["Si", 0.0, 0.3333, 0.1562], ["C", 1.0, 0.5, 0.1691], ["C", 0.1667, 0.8333, 0.1691], ["C", 0.0, 0.0, 0.1691], ["C", 0.1667, 0.3333, 0.1691], ["C", 0.3333, 0.6667, 0.1691], ["C", 0.3333, 0.1667, 0.1691], ["C", 0.5, 0.5, 0.1691], ["C", 0.6667, 0.8333, 0.1691], ["C", 0.5, 1.0, 0.1691], ["C", 0.6667, 0.3333, 0.1691], ["C", 0.8333, 0.6667, 0.1691], ["C", 0.8333, 0.1667, 0.1691], ["Si", 1.0, 0.5, 0.2083], ["Si", 0.1667, 0.8333, 0.2083], ["Si", 0.0, 0.0, 0.2083], ["Si", 0.1667, 0.3333, 0.2083], ["Si", 0.3333, 0.6667, 0.2083], ["Si", 0.3333, 0.1667, 0.2083], ["Si", 0.5, 0.5, 0.2083], ["Si", 0.6667, 0.8333, 0.2083], ["Si", 0.5, 1.0, 0.2083], ["Si", 0.6667, 0.3333, 0.2083], ["Si", 0.8333, 0.6667, 0.2083], ["Si", 0.8333, 0.1667, 0.2083], ["C", 0.1667, 0.6667, 0.2213], ["C", 0.3333, 0.0, 0.2213], ["C", 0.1667, 0.1667, 0.2213], ["C", 0.3333, 0.5, 0.2213], ["C", 0.5, 0.8333, 0.2213], ["C", 0.5, 0.3333, 0.2213], ["C", 0.6667, 0.6667, 0.2213], ["C", 0.8333, 0.0, 0.2213], ["C", 0.6667, 0.1667, 0.2213], ["C", 0.8333, 0.5, 0.2213], ["C", 0.0, 0.8333, 0.2213], ["C", 0.0, 0.3333, 0.2213], ["H", 0.1667, 0.6667, 0.2434], ["H", 0.3333, 0.0, 0.2434], ["H", 0.1667, 0.1667, 0.2434], ["H", 0.3333, 0.5, 0.2434], ["H", 0.5, 0.8333, 0.2434], ["H", 0.5, 0.3333, 0.2434], ["H", 0.6667, 0.6667, 0.2434], ["H", 0.8333, 0.0, 0.2434], ["H", 0.6667, 0.1667, 0.2434], ["H", 0.8333, 0.5, 0.2434], ["H", 0.0, 0.8333, 0.2434], ["H", 0.0, 0.3333, 0.2434], ["O", 0.1877, 0.1718, 0.6565], ["Nb", 0.8642, 0.3452, 0.6288], ["Nb", 0.1617, 0.6508, 0.9425], ["Nb", 0.0596, 0.8316, 0.7354], ["O", 0.5057, 0.2482, 0.8114], ["Nb", 0.0929, 0.6436, 0.8492], ["O", 0.174, 0.3339, 0.9672], ["O", 0.68, 0.9926, 0.9209], ["O", 0.4905, 0.1276, 0.6967], ["O", 0.1709, 0.8021, 0.8712], ["O", 0.56, 0.9966, 0.7425], ["O", 0.6819, 0.2012, 0.6428], ["O", 0.3569, 0.2892, 0.7041], ["O", 0.9598, 0.8065, 0.6506], ["O", 0.2363, 0.8509, 0.7456], ["O", 0.4598, 0.9363, 0.8716], ["O", 0.1726, 0.3219, 0.6003], ["O", 0.4967, 0.5249, 0.6001], ["O", 0.5185, 0.7072, 0.9016], ["Nb", 0.3865, 0.327, 0.8181], ["O", 0.8527, 0.1013, 0.8376], ["O", 0.1049, 0.284, 0.8667], ["O", 0.1584, 0.2592, 0.9153], ["O", 0.0411, 0.4296, 0.8245], ["Nb", 0.317, 0.3234, 0.9456], ["O", 0.9758, 0.9767, 0.6014], ["Nb", 0.5137, 0.1875, 0.6249], ["Nb", 0.3939, 0.9467, 0.7185], ["O", 0.1655, 0.5076, 0.9195], ["O", 0.608, 0.8011, 0.8423], ["O", 0.0178, 0.5116, 0.9672], ["O", 0.1715, 0.9673, 0.9192], ["Nb", 0.8463, 0.8103, 0.6233], ["O", 0.8826, 0.4915, 0.6528], ["O", 0.8318, 0.6686, 0.5996], ["O", 0.405, 0.1926, 0.7586], ["Nb", 0.9964, 0.8338, 0.94], ["Nb", 0.0212, 0.2533, 0.8229], ["O", 0.648, 0.8102, 0.966], ["O", 0.4057, 0.4153, 0.853], ["O", 0.1709, 0.7179, 0.6534], ["Nb", 0.7319, 0.0879, 0.7617], ["O", 0.8509, 0.6894, 0.966], ["Nb", 0.4668, 0.77, 0.8675], ["Nb", 0.2833, 0.282, 0.8821], ["O", 0.2147, 0.3219, 0.7506], ["O", 0.67, 0.7098, 0.6462], ["Nb", 0.0247, 0.3499, 0.8987], ["O", 0.8425, 0.8365, 0.9183], ["Nb", 0.3283, 0.9685, 0.899], ["O", 0.6673, 0.3106, 0.9648], ["O", 0.3844, 0.8116, 0.6984], ["O", 0.8684, 0.1211, 0.7352], ["Nb", 0.6208, 0.3569, 0.7784], ["Nb", 0.925, 0.7023, 0.8071], ["Nb", 0.3094, 0.828, 0.6287], ["O", 0.9619, 0.1903, 0.7854], ["Nb", 0.6682, 0.1644, 0.9414], ["O", 0.3563, 0.012, 0.6465], ["Nb", 0.6655, 0.8231, 0.9276], ["O", 0.2929, 0.1227, 0.8738], ["O", 0.4703, 0.4806, 0.9655], ["O", 0.3397, 0.6785, 0.6009], ["O", 0.4497, 0.4403, 0.7879], ["O", 0.0116, 0.3185, 0.6482], ["O", 0.9016, 0.6134, 0.8432], ["O", 0.0132, 0.9834, 0.9662], ["O", 0.979, 0.7036, 0.7053], ["O", 0.289, 0.6419, 0.8536], ["O", 0.9857, 0.4869, 0.6004], ["Ga", 0.7624, 0.9216, 0.8209], ["O", 0.843, 0.1919, 0.6008], ["O", 0.5033, 0.1166, 0.916], ["O", 0.0528, 0.0007, 0.7427], ["O", 0.4794, 0.2869, 0.652], ["O", 0.669, 0.8201, 0.6008], ["O", 0.4863, 0.0035, 0.6012], ["O", 0.8837, 0.8468, 0.8151], ["O", 0.152, 0.8164, 0.9669], ["O", 0.0165, 0.6794, 0.9244], ["O", 0.5244, 0.0161, 0.9659], ["O", 0.8449, 0.2686, 0.9156], ["O", 0.365, 0.1809, 0.5998], ["Nb", 0.4977, 0.6608, 0.6278], ["Nb", 0.3914, 0.335, 0.7415], ["O", 0.3419, 0.4974, 0.6479], ["O", 0.7535, 0.517, 0.7972], ["O", 0.956, 0.7273, 0.7666], ["O", 0.1163, 0.736, 0.813], ["Nb", 0.1807, 0.3197, 0.6388], ["Ga", 0.0387, 0.158, 0.7529], ["Ga", 0.9917, 0.67, 0.6687], ["O", 0.696, 0.9489, 0.7878], ["O", 0.3129, 0.8172, 0.9198], ["O", 0.6015, 0.4527, 0.7465], ["O", 0.6726, 0.3341, 0.6003], ["Nb", 0.3386, 0.1382, 0.6792], ["O", 0.3168, 0.6732, 0.9672], ["O", 0.4227, 0.3675, 0.9109], ["O", 0.7234, 0.2612, 0.771], ["O", 0.1829, 0.8298, 0.6001], ["O", 0.3283, 0.1804, 0.9656], ["O", 0.2179, 0.9717, 0.7005], ["O", 0.0042, 0.4725, 0.8759], ["O", 0.1865, 0.217, 0.8164], ["O", 0.4669, 0.8056, 0.6431], ["O", 0.814, 0.1622, 0.9663]]}, "definitions": "The barrier for holes is the channel's valence edge less the insulator's, and that for electrons is the insulator's conduction edge less the channel's. By our own rule, the glass's valence edge passes over one filled level for every 20 anions, which in oxides usually puts it 0.2 to 0.7 eV under the highest, and with nitrogen can put it further. Its conduction edge passes over up to as many empty levels that are spread over fewer than ten atoms.", "notes_on_the_results": {"known_limit": "Against 12 measured cases on GaN and SiC, ten of this method's conduction edges were within about 0.8 eV, as often high as low. MgO's was about 3 eV too low, and that of an oxide of Al and Ti 1.5 eV too high. So a change in the barrier for electrons between insulators was no better than predicting none. "}, "run_times": ["r²SCAN and HSE06 on the channel's crystal (8 atoms): 8 s on 16 vCPUs (Intel Xeon).", "melt, quench and vibrations of the glass with PET-MAD, 6 runs (102 atoms): 2,081 to 2,597 s each on 4 vCPUs (AMD EPYC).", "r²SCAN relaxation of the glass in the DFT code, 6 runs (102 atoms): 242 to 1,016 s each on 16 vCPUs (AMD EPYC, Intel Xeon).", "levels of the glass in the DFT code, once with HSE06 and twice with dielectric-dependent PBE0, 6 runs (102 atoms): 358 to 429 s each on 16 vCPUs (AMD EPYC).", "melt and quench of the insulator on the channel with PET-MAD, 10 runs (275 atoms): 618 to 1,947 s each on 16 vCPUs (AMD EPYC, Intel Xeon).", "r²SCAN relaxation of the stack in the DFT code, 10 runs (371 atoms): 246 to 676 s each on 16 vCPUs (AMD EPYC, Intel Xeon)."]}